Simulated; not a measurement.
{"fragment": "SiH3Cl", "formula": "SiH3Cl", "covered_by": "F*, 8 in the cell, or 5.1 a nm²", "face": "IrSi(011)", "about": "Part of a network of reactions for the thermal atomic layer deposition of IrSi on itself. The slab was cut from the crystal at rev-vdW-DF2's lattice (a = 5.556, b = 3.295, c = 6.265 Å), and is 7.4 Å thick, with its lowest 50% of atoms held and Si outermost. In rev-vdW-DF2 it had the lowest surface energy, by only 1 to 3%, of 38 endings of 9 low-index faces that aren't polar, each in its smallest cell, at chemical potentials midway between those of the film's equilibria with its two neighbouring solids. In rev-vdW-DF2's tests of this slab with Cl, CO and an adatom, a finer k-mesh than the energies' moved an energy of adsorption by up to 0.03 eV (1.6%), and more held layers by 0.07 eV (4.1%), where the percentages are of those energies' mean size.", "method": "Plane-wave PAW DFT in our DFT code. rev-vdW-DF2 made the structures and vibrations, from starts that learned potentials proposed, and r²SCAN+rVV10, optB88-vdW and RPBE are single points on those structures. optB88-vdW is close kin to rev-vdW-DF2, so their agreement shows little. RPBE has no dispersion, so it binds large fragments too weakly, to the slab and to each other. A star marks what is adsorbed. Energies are electronic, with no zero-point energy unless they say so. PET-MAD ran with D3 dispersion. The slab is Ir48Si48, with its lowest 48 atoms held, in a cell of 1.57 nm² by 25 Å, with a dipole correction. Its k-mesh is 2×2 shifted for structures and 2×2 shifted for energies, which are extrapolated from a Gaussian smearing of 0.2 eV. Each energy had a search for lower electronic states. rev-vdW-DF2's also tested for a magnet, and the other methods have spin only where it found one. In a bond or a structure the slab's atoms are marked (s) and the layer's (l), and z is from the slab's highest atom under the layer alone. Atoms count as bonded within 1.22 times the sum of their covalent radii plus 0.1 Å, and hollows of different stacking aren't told apart. Wavenumbers are with the slab held still, so by the reduced mass the stretch of a bond to one of its atoms is too low, by up to about half where that atom is much the lighter. The layer is held still too, so the stretch of a heavy atom's bond to one of its light atoms can be several times too low. The layer's copies are spectators, and whatever the equation names is added to them. Every structure has that same count, which stay whole on the slab but are arranged anew, and its energy is taken against the layer alone, as its own search arranged it, which needn't be the lowest way. What is added can squeeze the spectators into the rest of a small cell, which can cost more than on a wide face at this coverage. Only a metal atom that is added, bare or in a complex, may bond to spectators, and not if one of its ligands is their like. Any other bond to one counts as another species, and so as another step. Whether such a layer would form, or last at a process's temperature, isn't tested here.", "the_layer_alone_in_rev-vdW-DF2": {"copies_by_their_bonds": {"F to 1 Si": 8}}, "known_errors": ["Against 9 binding energies of H, O and small molecules on Ru, Rh and Ir, derived from measurements, the mean absolute error was 0.33 eV (29% of the mean size) in rev-vdW-DF2, 0.49 (43%) in r²SCAN+rVV10, 0.33 (29%) in optB88-vdW and 0.29 (25%) in RPBE. In rev-vdW-DF2, all of them were too strong. RPBE's error is mostly that of NH₃ and two alkanes, which it binds too weakly or not at all. In rev-vdW-DF2, 7 differences between them of over 0.2 eV (0.61 on average) were 25% off, and 100% had the right sign. So rev-vdW-DF2 missed our pass mark (0.2 eV and 25%, with differences under 50% off and 85% right in sign). Trends between faces are barely tested. No measured case had a halogen, a precursor or a large ligand, or was on Mo or a compound.", "That check is of clean faces. Among spectators only two values were checked, water's binding among O on Ru and CO's barrier to burning among O on Rh (with 0.44 of a layer, against the measured 0.5), and the mean absolute error was 0.18 eV (20% of the mean size) in rev-vdW-DF2, 0.33 (37%) in r²SCAN+rVV10, 0.18 (21%) in optB88-vdW and 0.27 (30%) in RPBE. These are too few for a pass.", "A lower arrangement may exist. A fragment that is no step's reactant has seldom had such a start.", "Of 161 random states and tops on covered faces, a search twice as long from another seed found one lower by over 0.1 eV for 29 (18%), by 1.12 eV at most, and only a higher one for 25. It found one for 1 of the 2 that had none.", "In 14 random cases with no spin in the narrower cells, VASP's r²SCAN+rVV10 gave the saddles' heights over their two ends within 0.008 eV of this program's on average (1.0% of their mean size), and 0.04 eV at worst."], "search": "The learned potential PET-MAD relaxed 56 starts, and then 32 changes to the lowest. The starts brought the free molecule down onto the layer or into a hole in it, or took its poses from the clean face, so a lower form may lie behind a barrier. One more had DFT's state on the clean face, held while the spectators settled. Some were set aside, as it broke up (23 starts); a spectator rose out of contact with the slab (5 starts); one of the slab's atoms left its site (2 starts). Another learned potential relaxed the lowest again. DFT relaxed 7 of the proposed structures.", "reaction": "SiH3Cl(g) → SiH3Cl*", "its_energy_eV": {"covered": {"rev-vdW-DF2": -0.6, "r²SCAN+rVV10": -0.68, "optB88-vdW": -0.68, "RPBE": 0.15, "range": "0.83 eV, 157% of their mean size (0.08 eV without RPBE)", "signs": "differ, but only by RPBE's"}}, "in_rev-vdW-DF2": {"bonded": "H to 1 Ir", "bonds_to_the_slab_Å": {"H3–Ir(s)": [1.9]}, "own_bonds_Å": {"Si1–H2": 1.48, "Si1–H3": 1.57, "Si1–H4": 1.48, "Si1–Cl5": 2.05}, "bader_charge_e": 0.16, "bader_charges_e": {"Si1": 2.65, "H2": -0.61, "H3": -0.55, "H4": -0.6, "Cl5": -0.72}, "work_function_eV": {"the_layer_alone": 6.68, "with_it": 6.26}, "wavenumbers_cm-1": "38 61 80 112 160 280 539 590 627 789 814 910 1807 2201 2244", "to_the_nearest_spectators_Å": ["Si1–F(l) 3.14", "Si1–F(l) 3.27", "Si1–F(l) 3.31"], "structure_Å": "Si1 0.00 0.00 2.61; H2 -0.65 1.29 2.95; H3 0.27 0.07 1.07; H4 1.28 -0.25 3.30; Cl5 -1.27 -1.58 2.87; Ir(s) 0.90 0.01 -0.72; F(l) 1.83 -2.35 1.61; F(l) -3.00 0.81 1.59; F(l) 2.85 1.36 1.62"}, "notes": ["So that value says nothing of the layer's effect, and isn't given."], "doubts": ["Some of these results are doubtful; see the notes after them."], "notes_on_the_results": {"doubts": ["On PET-MAD 29 of 56 starts of SiH3Cl* broke up, so it may split where it reaches the slab, as most of those starts put it in a ready hole in the layer. Its state is only the lowest that stayed whole."]}, "run_times": ["a search for a fragment's layers with the learned potential PET-MAD (120 atoms): 2,787 s on 16 vCPUs (AMD EPYC).", "anneals by molecular dynamics, and relaxations with a learned potential, and not DFT (104 atoms): 129 s on one shared H100.", "relaxations with a learned potential, and not DFT, 2 runs (104 to 109 atoms): 2 s each on one shared H100.", "rev-vdW-DF2 relaxation of a slab in our DFT code, 8 runs (104 to 109 atoms): 103 to 497 s each on 16 vCPUs (AMD EPYC, Intel Xeon).", "rev-vdW-DF2 single point on a slab in our DFT code, with a search for lower electronic states, 4 runs (104 to 109 atoms): 55 to 395 s each on 16 vCPUs (AMD EPYC, Intel Xeon).", "a search for a fragment's poses with the learned potential PET-MAD (101 atoms): 256 s on 16 vCPUs (Intel Xeon).", "a search for a fragment's poses among spectators with the learned potential PET-MAD (109 atoms): 478 s on 16 vCPUs (AMD EPYC).", "a search for spectators' places around a held fragment with the learned potential PET-MAD (109 atoms): 220 s on 16 vCPUs (AMD EPYC).", "r²SCAN+rVV10 single point on a slab in our DFT code, with a search for lower electronic states, 2 runs (104 to 109 atoms): 147 to 221 s each on 16 vCPUs (AMD EPYC, Intel Xeon).", "optB88-vdW single point on a slab in our DFT code, with a search for lower electronic states, 2 runs (104 to 109 atoms): 58 to 186 s each on 16 vCPUs (AMD EPYC, Intel Xeon).", "RPBE single point on a slab in our DFT code, with a search for lower electronic states, 2 runs (104 to 109 atoms): 28 to 82 s each on 16 vCPUs (AMD EPYC, Intel Xeon).", "rev-vdW-DF2 force constants of an adsorbate by finite differences in our DFT code (109 atoms): 842 s on 16 vCPUs (Intel Xeon)."]}